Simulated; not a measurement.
{"formula": "Hg3S2Cl2", "space_group": "I2_13", "property": "Bader charges", "method": {"name": "r²SCAN+rVV10, with Bader's analysis of the density", "program": "our DFT code", "known_error": "In our tests on over 100 crystals, our DFT code's and VASP's mean charges of an element differed by 0.01 e in the median, and by about 0.3 e at most, in perchlorates, where our DFT code's match a calculation with all the electrons."}, "notes": ["A Bader charge is not an oxidation state: in a salt it's usually smaller, and in an alloy it also counts how the atoms share the space.", "Our own script averages the atoms' charges, and gives any maximum of the density on a bond between two like atoms of a non-metal or metalloid to those atoms.", "The values leave out spin–orbit coupling.", "The remaining notes are on the crystal's structure and ground state.", "The gap in r²SCAN+rVV10 is typically 20 to 30% too narrow, by our tests."], "caution": "The crystal's structure or ground state is in some doubt; see the notes after the results.", "structure": {"cell": {"a": 8.941}, "sites": [["Hg", "12b", 0.3032, 0, 0.25], ["S", "8a", 0.2681, 0.2681, 0.2681], ["Cl", "8a", 0.0131, 0.0131, 0.0131]], "relaxed_in": "r²SCAN+rVV10", "starting_structure": "a measured one from the Crystallography Open Database"}, "values": {"mean_charges_e": {"Hg": 0.69, "S": -0.4, "Cl": -0.64}, "mean_basin_volumes_Å3": {"Hg": 22.7, "S": 27.1, "Cl": 28.2}}, "ground_state": {"method": "r²SCAN+rVV10", "program": "our DFT code", "energy_above_hull_meV_per_atom": 0, "magnetic_order": "none"}, "notes_on_the_results": {"notes": ["The remaining notes are on the crystal's structure and ground state.", "Only estimates put some other structures of this formula higher, so one may still be lower. They rest on stored DFT results in our DFT code's r²SCAN, shifted by a fit to the scale of our DFT code's r²SCAN+rVV10. Only the shift depends on structures that a learned potential relaxed."]}, "run_times": {"this_property": ["Our DFT code, r²SCAN+rVV10 single point with Bader charges (14 atoms, 5×5×5 k-mesh): 18 s on 4 vCPUs (AMD EPYC)."]}}